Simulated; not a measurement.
{"formula": "TiPdAl5", "space_group": "P4/mmm", "property": "relaxed structure and formation energy", "method": {"name": "r²SCAN", "program": "dft", "known_error": "On alloys and other crystals with few anions or none in our tests, it missed measured formation enthalpies by 0.05 eV per atom and volumes by 1.5% on average. Its competing phases and elements may have used any of our builds. Put on one zero, their energies agreed within 0.13 meV per atom in nine of ten, but about one magnetic run in fifty ended in another state."}, "notes": ["A learned potential took the relaxation's first steps, and DFT finished it. No distortion of lower symmetry was looked for, except any that an order of spins or orbitals brings, so the crystal may be unstable against one.", "The hull is built from a list of measured and predicted phases of these elements, in the same method. Most of those were relaxed by a learned potential and then loosely by DFT, which in a few left the potential's cell as it was.", "In our tests the cohesive energies of 22 transition metals missed by 0.4 eV per atom on average, and a compound carries its elements' errors in proportion.", "The states at the Fermi level are averaged over about 0.1 eV.", "A label such as Al1 counts that element's sites, in the structure's order.", "The formation energy is relative to ω-Ti (lower in r²SCAN than its usual form), fcc Pd (ferromagnetic in r²SCAN, unlike the real metal; the moments lower that metal by about 10 meV per Pd atom) and fcc Al.", "Our list of phases has no other structure of this formula, so none was compared."], "values": {"formation_energy_eV_per_atom": -0.479, "energy_above_hull_meV_per_atom": 60, "cohesive_energy_eV_per_atom": 4.3, "band_gap_eV": 0.0, "states_at_fermi_level_per_eV_per_atom": 0.43, "unenhanced_sommerfeld_coefficient_mJ_per_K2_per_mol_of_atoms": 1.0, "density_g_per_cm3": 4.22, "volume_Å3_per_atom": 16.26, "magnetic_order": "none", "dimensions_of_bonding": 3, "is_polar": false, "nearest_neighbours_Å": {"Pd–Al": 2.52, "Al–Al": 2.79, "Ti–Al": 2.79}, "neighbours": {"Ti": "12 Al (8 at 2.79 and 4 at 2.95 Å) and 2 Pd at 3.28 Å", "Pd": "8 Al at 2.52 Å and 2 Ti at 3.28 Å", "Al1": "8 Al at 2.79 Å and 4 Ti at 2.95 Å [cuboctahedron]", "Al2": "2 Pd at 2.52 Å (111° apart), 2 Ti at 2.79 Å and 7 Al (2 at 2.79, 1 at 2.85 and 4 at 2.95 Å)"}, "lowest_mixture_of_other_formulas": [{"formula": "TiAl3", "space_group": "I4/mmm", "share_of_atoms": 0.571, "formation_energy_eV_per_atom": -0.44}, {"formula": "Pd8Al21", "space_group": "I4_1/a", "share_of_atoms": 0.23, "formation_energy_eV_per_atom": -0.556, "structure_is_from": "the Materials Project"}, {"formula": "Pd2Al3", "space_group": "P-3m1", "share_of_atoms": 0.198, "formation_energy_eV_per_atom": -0.804, "structure_is_from": "the Materials Project"}], "energy_above_that_mixture_meV_per_atom": 60}, "structure": {"cell": {"a": 4.167, "c": 6.555}, "sites": [["Ti", "1a", 0, 0, 0], ["Pd", "1b", 0, 0, 0.5], ["Al", "1c", 0.5, 0.5, 0], ["Al", "4i", 0, 0.5, 0.2824]], "relaxed_in": "r²SCAN", "before_relaxation": {"source": "a calculated one from the Alexandria database", "space_group": "P4/mmm", "cell": {"a": 4.187, "c": 6.598}, "sites": [["Ti", "1a", 0, 0, 0], ["Pd", "1b", 0, 0, 0.5], ["Al", "1c", 0.5, 0.5, 0], ["Al", "4i", 0, 0.5, 0.2813]]}}, "notes_on_the_results": {"notes": ["No lower state came from starting with parallel or opposed spins. The first, coarse run had moments, which died in the relaxation."]}, "run_times": {"relaxation_and_ground_state": ["The learned potential PET-MAD, first guess at the structure, which DFT may not use (7 atoms): 14 s on 4 vCPUs (AMD EPYC).", "r²SCAN single point, 10 runs: from 5 s (7 atoms, 294 k-points, light settings) to 21 s (14 atoms, 144 k-points, spin-polarised, light settings) on 4 vCPUs (AMD EPYC), summing to 97 s.", "r²SCAN relaxation, 2 runs (7 atoms, 384 k-points, spin-polarised, 5 steps): 9 to 10 s each on 16 vCPUs (AMD EPYC).", "r²SCAN single point with band energies (7 atoms, 384 k-points, bands at 186 k-points): 11 s on 4 vCPUs (AMD EPYC).", "Together these used 13 vCPU-minutes."]}}